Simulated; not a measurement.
{"formula": "ScTi2O5", "space_group": "Cc", "property": "effective masses", "method": {"name": "r²SCAN+U without spin–orbit coupling or phonons, as the bare bands' conductivity masses, averaged over each edge's carriers at 300 K", "program": "The DFT code and BoltzTraP2 26.3.1"}, "notes": ["A carrier's mass is the harmonic mean over directions.", "The distance to the next band is the least at one k-point, among the states within 0.1 eV of the edge.", "A density-of-states mass is that of one band with both spins which would hold as many carriers.", "The moments are held in their order, which a real crystal may have lost at 300 K. Another order, even of nearly the same energy, can halve or double a heavy mass.", "These masses can depend strongly on the U, and with the same U two codes differed by a quarter in one of our tests. Real carriers in such a crystal may hop as small polarons, which are left out.", "Coordinates of k are in the reciprocal axes of the conventional cell.", "The remaining notes are on the crystal's structure and ground state.", "r²SCAN+U can choose the wrong magnetic order, or give one to a crystal that really has none.", "A U can give moments to a compound with one d electron that really has none, as it does the metal SrVO₃, and VO₂, whose ions really pair.", "With a U, an order of the d orbitals can distort a crystal far more than it really does."], "caution": "Some of these results are doubtful; see the notes after them.", "values": {"electron_mass_mₑ": 6.1, "electron_masses_by_direction_mₑ": {"at 7° from the normal to the bc plane": 5.0, "at 7° from c": 6.5, "along b": 7.6}, "electron_density_of_states_mass_mₑ": 7.9, "effective_density_of_conduction_states_at_300_K_per_cm3": 5.6e+20, "conduction_bottom_at": "near k = (0.46, 0.31, −0.27)", "distance_to_the_next_conduction_band_of_its_spin_eV": 0.02, "distance_to_the_conduction_bottom_of_the_other_spin_eV": 0.1, "hole_mass_mₑ": 5.9, "hole_masses_by_direction_mₑ": {"at 17° from c": 3.9, "along b": 7.7, "at 17° from the normal to the bc plane": 7.9}, "hole_density_of_states_mass_mₑ": 3.1, "effective_density_of_valence_states_at_300_K_per_cm3": 1.3e+20, "valence_top_at": "Γ", "distance_to_the_next_valence_band_of_its_spin_eV": 0.08, "distance_to_the_valence_top_of_the_other_spin_eV": "over 3"}, "structure": {"cell": {"a": 10.246, "b": 5.257, "c": 7.182, "beta": 111.27}, "sites": [["Sc", "4a", 0, 0.0037, 0], ["Ti", "4a", 0.1308, 0.4928, 0.2175], ["Ti", "4a", 0.3664, 0.0014, 0.7769], ["O", "4a", 0.0739, 0.3414, 0.9331], ["O", "4a", 0.1972, 0.1568, 0.6645], ["O", "4a", 0.3073, 0.3276, 0.3299], ["O", "4a", 0.4158, 0.1449, 0.0501], ["O", "4a", 0.493, 0.2875, 0.7489]], "relaxed_in": "r²SCAN+U (U = 1.4 eV on Ti)", "starting_structure": "a calculated one from the Alexandria database"}, "ground_state": {"method": "r²SCAN+U", "program": "dft", "energy_above_hull_meV_per_atom": 18, "magnetic_order": "ferromagnetic"}, "notes_on_the_results": {"notes": ["Holes, whose edge lies at Γ: 3.93 mₑ at 17° from c, 7.66 along b and 7.88 at 17° from the normal to the bc plane, with a harmonic mean of 5.86. Their density-of-states mass, that of one band with both spins which would hold as many carriers as all their valleys do, is 3.05 mₑ. At the edge's own wavevector, the next band of its spin lies 0.22 eV lower. Among the states within 0.1 eV of the edge, that vertical distance falls to about 0.08 eV. The other spin's edge lies about 3.04 eV lower.", "The gap of these bands, 0.71 eV, is well under HSE06's, 1.46, but HSE06 can overstate the gaps of such compounds, so either may be the nearer.", "The remaining notes are on the crystal's structure and ground state.", "The crystal's relaxation began in space group C2/c with 16 atoms in the primitive cell, and didn't keep that symmetry."], "on_the_method": {"known_error": "We have no test on magnets or on bands as narrow as its electrons' and holes', whose masses depend strongly on the functional and the U, and whose real carriers often hop as small polarons."}}, "run_times": {"this_property": ["r²SCAN+U single point with band energies, 6 runs (16 atoms, 245 k-points, spin-polarised): from 21 s (bands at 1 k-point) to 58 s (bands at 320 k-points) on 16 vCPUs (AMD EPYC), summing to 3.9 min.", "BoltzTraP2, band interpolation and Boltzmann transport (16 atoms, 8 bands, 501 irreducible k-points): 11 s on 4 vCPUs (AMD EPYC).", "Together these used 62 vCPU-minutes."]}}